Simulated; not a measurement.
{"formula": "Cu2BeSiS4", "space_group": "I-42m", "property": "large polarons", "method": {"name": "r²SCAN, by Fröhlich's model and Feynman's solution of it, from the band masses, the Born charges and the vibrations at Γ", "program": "dft", "known_error": "In our tests on six simple semiconductors and halides, the electrons' coupling lay within 20% of the value that follows from measurements in five (listed by Devreese, arXiv:cond-mat/0004497) and was half of it in CuCl (whose measured phonon we took from memory), and holes, edges of d or f bands and compounds of Pb, Bi or Po weren't tested."}, "notes": ["Masses are in electron masses, at the polar phonons' energy from each band edge, and α is the Fröhlich coupling. The model leaves out short-range forces, which can trap a carrier whatever its α.", "Here k is in the reciprocal vectors of the cell that is given.", "The remaining notes are on the crystal's structure and ground state.", "r²SCAN puts Cu's and Ag's filled d levels too high, so such a compound's gap is typically 0.6 to 1.1 eV too narrow, and can close."], "caution": "Some of these results are doubtful; see the notes after them.", "structure": {"cell": {"a": 5.005, "c": 10.596}, "sites": [["Cu", "4d", 0, 0.5, 0.25], ["Be", "2a", 0, 0, 0], ["Si", "2b", 0, 0, 0.5], ["S", "8i", 0.2493, 0.2493, 0.1158]], "relaxed_in": "r²SCAN", "starting_structure": "a calculated one, made by putting other elements into a structure from the Materials Project or the Crystallography Open Database and relaxing it with the learned potential PET-OMat"}, "values": {"electron_frohlich_coupling": null, "electron_polaron_binding_meV": null, "electron_polaron_mass_m_e": null, "hole_frohlich_coupling": 0.508, "hole_polaron_binding_meV": 31, "hole_polaron_mass_m_e": 0.93, "mean_longitudinal_polar_phonon_meV": 61}, "ground_state": {"method": "r²SCAN", "program": "dft", "energy_above_hull_meV_per_atom": 35, "magnetic_order": "none"}, "notes_on_the_results": {"notes": ["ε∞ is 6.58 and ε₀ is 8.62, and 1/ε∞ − 1/ε₀, as a mean over directions, is 0.0360. The longitudinal polar modes that screen most lie between 57 and 74 meV.", "Electrons, at the zone-boundary point k = (0, 0, 1): the conductivity mass is 0.52, and α uses ⟨√m⟩² = 0.61. Summed over the polar modes, α is 0.40, and with a mean phonon of 61 meV the length √(ħ/2mω) is 10.1 Å. The polaron is bound by 24.6 meV, and its mass is 0.57. With the band's anisotropy, the coupling is taken to add to the polaron's mass as α = 0.50 would in a round band. By direction and band, the masses run from about 0.35 to 2.2 or more, so one mass stands for them only roughly. None of these numbers for the electrons counts as a value, since in r²SCAN another valley at the zone-boundary point k = (0.5, 0.5, 0), or a flat stretch of the band, lies within 0.05 eV of their edge, and the model leaves that out.", "Holes, at Γ: the conductivity mass is 0.85, and α uses ⟨√m⟩² = 0.86, over 2 bands. Summed over the polar modes, α is 0.51, and with a mean phonon of 61 meV the length √(ħ/2mω) is 8.5 Å. The polaron is bound by 31.3 meV, and its mass is 0.93. By direction and band, the masses run from about 0.34 to 4.3 or more, so one mass stands for them only roughly.", "The remaining notes are on the crystal's structure and ground state.", "The crystal lies 35 meV per atom above another structure of this formula, one from our own calculations in space group I-4."]}, "run_times": {"this_property": ["r²SCAN DFPT Γ-point phonons, permittivity and Born charges with their ground state (8 atoms, 128 k-points, further k-points of its own for the field's response): 20 s on 16 vCPUs (AMD EPYC).", "r²SCAN single point with band energies, 4 runs (8 atoms, 75 k-points): from 6 s (bands at 13 k-points) to 11 s (bands at 49 k-points) on 4 vCPUs (AMD EPYC), summing to 35 s.", "Together these used 7.7 vCPU-minutes."]}}